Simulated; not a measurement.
{"formula": "CaIrZn4", "space_group": "Pmma", "property": "relaxed structure and formation energy", "method": {"name": "r²SCAN", "program": "dft", "known_error": "On alloys and other crystals with few anions or none in our tests, it missed measured formation enthalpies by 0.05 eV per atom and volumes by 1.5% on average. Its competing phases and elements may have used any of our builds. Put on one zero, their energies agreed within 0.13 meV per atom in nine of ten, but about one magnetic run in fifty ended in another state."}, "notes": ["A learned potential took the relaxation's first steps, and DFT finished it. No distortion of lower symmetry was looked for, except any that an order of spins or orbitals brings, so the crystal may be unstable against one.", "The values with spin–orbit coupling rest on a further run, with no atom moved. All the others leave it out.", "The hull is built from a list of measured and predicted phases of these elements, in the same method. Most of those were relaxed by a learned potential and then loosely by DFT, which in a few left the potential's cell as it was.", "In our tests the cohesive energies of 22 transition metals missed by 0.4 eV per atom on average, and a compound carries its elements' errors in proportion.", "The states at the Fermi level are averaged over about 0.1 eV.", "A label such as Zn1 counts that element's sites, in the structure's order.", "The formation energy is relative to fcc Ca, fcc Ir and hcp Zn.", "Our list of phases has no other structure of this formula, so none was compared."], "structure": {"cell": {"a": 7.757, "b": 4.043, "c": 6.934}, "sites": [["Ca", "2e", 0.25, 0, 0.378], ["Ir", "2e", 0.25, 0, 0.7909], ["Zn", "2a", 0, 0, 0], ["Zn", "2f", 0.25, 0.5, 0.0304], ["Zn", "4j", 0.0667, 0.5, 0.6822]], "relaxed_in": "r²SCAN", "before_relaxation": {"source": "a calculated one from the Alexandria database", "space_group": "Pmma", "cell": {"a": 7.847, "b": 4.076, "c": 7.049}, "sites": [["Ca", "2e", 0.25, 0, 0.3793], ["Ir", "2e", 0.25, 0, 0.7899], ["Zn", "2a", 0, 0, 0], ["Zn", "2f", 0.25, 0.5, 0.0302], ["Zn", "4j", 0.0659, 0.5, 0.6793]]}}, "values": {"formation_energy_eV_per_atom": -0.294, "energy_above_hull_meV_per_atom": 73, "cohesive_energy_eV_per_atom": 2.81, "band_gap_eV": 0.0, "states_at_fermi_level_per_eV_per_atom": 0.36, "unenhanced_sommerfeld_coefficient_mJ_per_K2_per_mol_of_atoms": 0.85, "density_g_per_cm3": 7.54, "volume_Å3_per_atom": 18.12, "magnetic_order": "none", "formation_energy_with_spin_orbit_eV_per_atom": -0.287, "band_gap_with_spin_orbit_eV": 0.0, "states_at_fermi_level_with_spin_orbit_per_eV_per_atom": 0.37, "dimensions_of_bonding": 3, "is_polar": false, "nearest_neighbours_Å": {"Ir–Zn": 2.42, "Ca–Ir": 2.86}, "neighbours": {"Ca": "1 Ir at 2.86 Å and 12 Zn at 3.15 to 3.26 Å", "Ir": "8 Zn (2 at 2.42, 4 at 2.58 and 2 at 2.62 Å) and 1 Ca at 2.86 Å", "Zn1": "2 Ir at 2.42 Å (180° apart), 8 Zn (4 at 2.81 and 4 at 3.03 Å) and 2 Ca at 3.26 Å [distorted cuboctahedron]", "Zn2": "2 Ir at 2.62 Å, 8 Zn (2 at 2.80, 4 at 2.81 and 2 at 3.16 Å) and 2 Ca at 3.15 Å [distorted cuboctahedron]", "Zn3": "2 Ir at 2.58 Å, 6 Zn at 2.73 to 3.16 Å and 4 Ca (2 at 3.21 and 2 at 3.25 Å)"}, "lowest_mixture_of_other_formulas": [{"formula": "Ca2Ir3Zn14", "space_group": "R-3m", "share_of_atoms": 0.487, "formation_energy_eV_per_atom": -0.333, "structure_is_from": "our own calculations"}, {"formula": "CaIrZn2", "space_group": "Pnma", "share_of_atoms": 0.359, "formation_energy_eV_per_atom": -0.457, "structure_is_by_analogy": true}, {"formula": "CaZn5", "space_group": "P6/mmm", "share_of_atoms": 0.154, "formation_energy_eV_per_atom": -0.263, "structure_is_from": "the Materials Project"}], "energy_above_that_mixture_meV_per_atom": 73}, "notes_on_the_results": {"notes": ["No lower state came from starting with parallel or opposed spins."]}, "run_times": {"relaxation_and_ground_state": ["The learned potential PET-MAD, first guess at the structure, which DFT may not use (12 atoms): 15 s on 4 vCPUs (Intel Xeon).", "r²SCAN single point, 7 runs (12 atoms): from 11 s (160 k-points, light settings) to 50 s (160 k-points, spin-polarised, light settings) on 4 vCPUs (Intel Xeon), summing to 3.0 min.", "r²SCAN single point, 5 runs: from 12 s (12 atoms, 420 k-points) to 17 s (24 atoms, 80 k-points, spin-polarised, light settings) on 16 vCPUs, summing to 68 s.", "r²SCAN relaxation (12 atoms, 168 k-points, 6 steps): 8 s on 16 vCPUs (AMD EPYC).", "r²SCAN single point with band energies (12 atoms, 224 k-points, bands at 198 k-points): 15 s on 16 vCPUs (AMD EPYC).", "r²SCAN single point with density of states (12 atoms, 108 k-points, 864-point k-mesh for the density of states): 19 s on 16 vCPUs (AMD EPYC).", "r²SCAN+SOC single point with density of states (12 atoms, 108 k-points, 864-point k-mesh for the density of states): 52 s on 16 vCPUs (AMD EPYC).", "Together these used 56 vCPU-minutes."]}}